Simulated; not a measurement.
{"series": "on amorphous Ta₂O₅ with 4.7 OH per nm²: Ti(OiPr)₄ loses one OiPr after another, the first as it arrives from the gas", "what_changes": "the number of ligands already lost", "about": "These values are gathered from the members' own records, and the series may have further members that aren't given here. A pair of members is compared in the methods that have both. The methods disagree on it if two put it in opposite orders, each by more than any stated margin, and it's otherwise too close to tell if one is within that margin. Signs are counted likewise. A percentage is null where the mean size is within the margin. Agreement between methods doesn't show that they're right.", "quantities": [{"quantity": "the barrier from the lowest earlier minimum on the surface to the saddle, in eV", "methods_and_checks": ["Plane-wave PAW DFT on slabs in the DFT code, with no zero-point terms. A learned potential proposed the structures, r²SCAN+rVV10 converged them, and any other method is a single point on those. This sort of step missed our check against measurements. Against 4 measured apparent activation energies, of silanes with silica's OH and of water with Al–CH₃, with zero-point terms added, r²SCAN+rVV10 was off by 0.27 eV on average (31% of their mean size), and too low in 2. On the same structures the error was 0.26 eV (30%) in HSE06-D3(BJ), 0.28 eV (33%) in rev-vdW-DF2, 0.48 eV (56%) in RPBE. Of 5 differences over 0.3 eV between those cases, r²SCAN+rVV10 had the right sign in 3, and was off by 0.45 eV (55%) on average. One reference was measured in supercritical CO₂, and one is our slope through two measured rates. No barrier of a metal precursor, or on a nitride, was checked. As a rough test of energies, one molecule's ligand exchanges in r²SCAN+rVV10 released this share of a whole cycle's measured heat, which includes the film's condensation: 72% for Al₂O₃. RPBE has no dispersion term, so can put a state that dispersion binds, as it does a large adsorbed molecule, far too high. The methods' agreement is therefore also counted without it."], "members": [{"member": "0", "note": "Its own record lists a doubt. Its largest rise ends at a product far above its lowest. It lies at whichever site of one amorphous patch its own search chose, so a difference from another member can be that of their sites.", "r²SCAN+rVV10": 0.62, "HSE06-D3(BJ)": 0.64, "rev-vdW-DF2": 0.56, "RPBE": 0.61, "ωB97M-V": 0.73}, {"member": "1", "note": "Its own record lists a doubt. Its largest rise ends at a product far above its lowest. It lies at whichever site of one amorphous patch its own search chose, so a difference from another member can be that of their sites.", "r²SCAN+rVV10": 0.19, "HSE06-D3(BJ)": 0.23, "rev-vdW-DF2": 0.16, "RPBE": 0.28, "ωB97M-V": 0.27}], "agreement": {"margin": 0.03, "all methods but RPBE": {"on_each_member's_sign": {"agree": 2, "disagree": 0}, "on_each_pair's_order": {"agree": 1, "disagree": 0}}, "all methods": {"on_each_member's_sign": {"agree": 2, "disagree": 0}, "on_each_pair's_order": {"agree": 1, "disagree": 0}}, "HSE06-D3(BJ) against r²SCAN+rVV10": {"on_each_member's_sign": {"agree": 2, "disagree": 0}, "on_each_pair's_order": {"agree": 1, "disagree": 0}, "mean_difference": 0.03, "mean_absolute_difference_as_percent_of_the_mean_size": 7.4, "mean_absolute_difference_in_changes_between_members_as_percent_of_their_mean_size": 4.7}, "rev-vdW-DF2 against r²SCAN+rVV10": {"on_each_member's_sign": {"agree": 2, "disagree": 0}, "on_each_pair's_order": {"agree": 1, "disagree": 0}, "mean_difference": -0.045, "mean_absolute_difference_as_percent_of_the_mean_size": 11.1, "mean_absolute_difference_in_changes_between_members_as_percent_of_their_mean_size": 7.0}, "ωB97M-V against r²SCAN+rVV10": {"on_each_member's_sign": {"agree": 2, "disagree": 0}, "on_each_pair's_order": {"agree": 1, "disagree": 0}, "mean_difference": 0.095, "mean_absolute_difference_as_percent_of_the_mean_size": 23.5, "mean_absolute_difference_in_changes_between_members_as_percent_of_their_mean_size": 7.0}, "RPBE against r²SCAN+rVV10": {"on_each_member's_sign": {"agree": 2, "disagree": 0}, "on_each_pair's_order": {"agree": 1, "disagree": 0}, "mean_difference": 0.04, "mean_absolute_difference_as_percent_of_the_mean_size": 12.3, "mean_absolute_difference_in_changes_between_members_as_percent_of_their_mean_size": 23.3}}}, {"quantity": "the largest rise on the whole way from the reactants to the products, any desorption included, in eV", "methods_and_checks": ["Plane-wave PAW DFT on slabs in the DFT code, with no zero-point terms. A learned potential proposed the structures, r²SCAN+rVV10 converged them, and any other method is a single point on those. This sort of step missed our check against measurements. Against 4 measured apparent activation energies, of silanes with silica's OH and of water with Al–CH₃, with zero-point terms added, r²SCAN+rVV10 was off by 0.27 eV on average (31% of their mean size), and too low in 2. On the same structures the error was 0.26 eV (30%) in HSE06-D3(BJ), 0.28 eV (33%) in rev-vdW-DF2, 0.48 eV (56%) in RPBE. Of 5 differences over 0.3 eV between those cases, r²SCAN+rVV10 had the right sign in 3, and was off by 0.45 eV (55%) on average. One reference was measured in supercritical CO₂, and one is our slope through two measured rates. No barrier of a metal precursor, or on a nitride, was checked. As a rough test of energies, one molecule's ligand exchanges in r²SCAN+rVV10 released this share of a whole cycle's measured heat, which includes the film's condensation: 72% for Al₂O₃. RPBE has no dispersion term, so can put a state that dispersion binds, as it does a large adsorbed molecule, far too high. The methods' agreement is therefore also counted without it."], "members": [{"member": "0", "note": "Its own record lists a doubt. Its largest rise ends at a product far above its lowest. It lies at whichever site of one amorphous patch its own search chose, so a difference from another member can be that of their sites.", "r²SCAN+rVV10": 1.31, "HSE06-D3(BJ)": 1.23, "rev-vdW-DF2": 1.12, "RPBE": 0.66, "ωB97M-V": 1.32}, {"member": "1", "note": "Its own record lists a doubt. Its largest rise ends at a product far above its lowest. It lies at whichever site of one amorphous patch its own search chose, so a difference from another member can be that of their sites.", "r²SCAN+rVV10": 1.9, "HSE06-D3(BJ)": 1.79, "rev-vdW-DF2": 1.7, "RPBE": 0.62, "ωB97M-V": 1.9}], "agreement": {"margin": 0.03, "all methods but RPBE": {"on_each_member's_sign": {"agree": 2, "disagree": 0}, "on_each_pair's_order": {"agree": 1, "disagree": 0}}, "all methods": {"on_each_member's_sign": {"agree": 2, "disagree": 0}, "on_each_pair's_order": {"agree": 0, "disagree": 1}}, "HSE06-D3(BJ) against r²SCAN+rVV10": {"on_each_member's_sign": {"agree": 2, "disagree": 0}, "on_each_pair's_order": {"agree": 1, "disagree": 0}, "mean_difference": -0.095, "mean_absolute_difference_as_percent_of_the_mean_size": 5.9, "mean_absolute_difference_in_changes_between_members_as_percent_of_their_mean_size": 5.1}, "rev-vdW-DF2 against r²SCAN+rVV10": {"on_each_member's_sign": {"agree": 2, "disagree": 0}, "on_each_pair's_order": {"agree": 1, "disagree": 0}, "mean_difference": -0.195, "mean_absolute_difference_as_percent_of_the_mean_size": 12.1, "mean_absolute_difference_in_changes_between_members_as_percent_of_their_mean_size": 1.7}, "ωB97M-V against r²SCAN+rVV10": {"on_each_member's_sign": {"agree": 2, "disagree": 0}, "on_each_pair's_order": {"agree": 1, "disagree": 0}, "mean_difference": 0.005, "mean_absolute_difference_as_percent_of_the_mean_size": 0.3, "mean_absolute_difference_in_changes_between_members_as_percent_of_their_mean_size": 1.7}, "RPBE against r²SCAN+rVV10": {"on_each_member's_sign": {"agree": 2, "disagree": 0}, "on_each_pair's_order": {"agree": 0, "disagree": 1}, "mean_difference": -0.965, "mean_absolute_difference_as_percent_of_the_mean_size": 60.1, "mean_absolute_difference_in_changes_between_members_as_percent_of_their_mean_size": 106.8}}}, {"quantity": "the reaction energy, in eV", "methods_and_checks": ["Plane-wave PAW DFT on slabs in the DFT code, with no zero-point terms. A learned potential proposed the structures, r²SCAN+rVV10 converged them, and any other method is a single point on those. This sort of step missed our check against measurements. Against 4 measured apparent activation energies, of silanes with silica's OH and of water with Al–CH₃, with zero-point terms added, r²SCAN+rVV10 was off by 0.27 eV on average (31% of their mean size), and too low in 2. On the same structures the error was 0.26 eV (30%) in HSE06-D3(BJ), 0.28 eV (33%) in rev-vdW-DF2, 0.48 eV (56%) in RPBE. Of 5 differences over 0.3 eV between those cases, r²SCAN+rVV10 had the right sign in 3, and was off by 0.45 eV (55%) on average. One reference was measured in supercritical CO₂, and one is our slope through two measured rates. No barrier of a metal precursor, or on a nitride, was checked. As a rough test of energies, one molecule's ligand exchanges in r²SCAN+rVV10 released this share of a whole cycle's measured heat, which includes the film's condensation: 72% for Al₂O₃. RPBE has no dispersion term, so can put a state that dispersion binds, as it does a large adsorbed molecule, far too high. The methods' agreement is therefore also counted without it."], "members": [{"member": "0", "note": "Its own record lists a doubt. In RPBE another of its products lies lower. Its largest rise ends at a product far above its lowest. It lies at whichever site of one amorphous patch its own search chose, so a difference from another member can be that of their sites.", "r²SCAN+rVV10": -1.66, "HSE06-D3(BJ)": -1.7, "rev-vdW-DF2": -1.35, "RPBE": 0.23, "ωB97M-V": -1.64}, {"member": "1", "note": "Its own record lists a doubt. Its largest rise ends at a product far above its lowest. It lies at whichever site of one amorphous patch its own search chose, so a difference from another member can be that of their sites.", "r²SCAN+rVV10": 1.01, "HSE06-D3(BJ)": 0.83, "rev-vdW-DF2": 0.85, "RPBE": -0.44, "ωB97M-V": 0.96}], "agreement": {"margin": 0.03, "all methods but RPBE": {"on_each_member's_sign": {"agree": 2, "disagree": 0}, "on_each_pair's_order": {"agree": 1, "disagree": 0}}, "all methods": {"on_each_member's_sign": {"agree": 0, "disagree": 2}, "on_each_pair's_order": {"agree": 0, "disagree": 1}}, "HSE06-D3(BJ) against r²SCAN+rVV10": {"on_each_member's_sign": {"agree": 2, "disagree": 0}, "on_each_pair's_order": {"agree": 1, "disagree": 0}, "mean_difference": -0.11, "mean_absolute_difference_as_percent_of_the_mean_size": 8.2, "mean_absolute_difference_in_changes_between_members_as_percent_of_their_mean_size": 5.2}, "rev-vdW-DF2 against r²SCAN+rVV10": {"on_each_member's_sign": {"agree": 2, "disagree": 0}, "on_each_pair's_order": {"agree": 1, "disagree": 0}, "mean_difference": 0.075, "mean_absolute_difference_as_percent_of_the_mean_size": 17.6, "mean_absolute_difference_in_changes_between_members_as_percent_of_their_mean_size": 17.6}, "ωB97M-V against r²SCAN+rVV10": {"on_each_member's_sign": {"agree": 2, "disagree": 0}, "on_each_pair's_order": {"agree": 1, "disagree": 0}, "mean_difference": -0.015, "mean_absolute_difference_as_percent_of_the_mean_size": 2.6, "mean_absolute_difference_in_changes_between_members_as_percent_of_their_mean_size": 2.6}, "RPBE against r²SCAN+rVV10": {"on_each_member's_sign": {"agree": 0, "disagree": 2}, "on_each_pair's_order": {"agree": 0, "disagree": 1}, "mean_difference": 0.22, "mean_absolute_difference_as_percent_of_the_mean_size": 125.1, "mean_absolute_difference_in_changes_between_members_as_percent_of_their_mean_size": 125.1}}}]}